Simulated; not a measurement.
{"formula": "Ti3O3N2", "space_group": "Cm", "property": "spontaneous polarisation and its reversal", "method": {"name": "r²SCAN, with a search for a non-polar structure from which the Berry phase could be followed, at 0 K", "program": "The DFT code, with our own scripts for that search", "known_error": "The error of these figures isn't known, since our tests against measurement counted no such run."}, "notes": ["Of six far references that were found, DFT was given only the two that a learned potential, PET-OMat, chose after relaxing each itself. No value here is the potential's.", "References were sought only in the crystal's primitive cell. An antipolar order that needs a larger cell wasn't tried, and could lie far lower, even below the crystal.", "The search can miss a real ferroelectric, as in our tests it did NaNO₂, which reverses by turning its groups.", "The remaining notes are on the crystal's structure and ground state.", "The gap in r²SCAN is typically 20 to 30% too narrow, by our tests."], "caution": "Some of these results are doubtful; see the notes after them.", "structure": {"cell": {"a": 9.694, "b": 3.821, "c": 9.836, "beta": 90.53}, "sites": [["Ti", "2a", 0, 0, 0], ["Ti", "2a", 0.0014, 0, 0.3748], ["Ti", "2a", 0.0543, 0, 0.6832], ["Ti", "2a", 0.6549, 0, 0.1916], ["Ti", "2a", 0.7138, 0, 0.4907], ["Ti", "2a", 0.7195, 0, 0.8739], ["O", "2a", 0.5389, 0, 0.0047], ["O", "2a", 0.6077, 0, 0.6855], ["O", "2a", 0.807, 0, 0.0492], ["O", "2a", 0.8089, 0, 0.3159], ["O", "2a", 0.8961, 0, 0.8117], ["O", "2a", 0.9017, 0, 0.5518], ["N", "2a", 0.0918, 0, 0.1791], ["N", "2a", 0.1591, 0, 0.8622], ["N", "2a", 0.1647, 0, 0.5137], ["N", "2a", 0.5487, 0, 0.3611]], "relaxed_in": "r²SCAN", "starting_structure": "a calculated one from the Alexandria database"}, "values": {"spontaneous_polarisation_μC_per_cm2": null, "switching_barrier_upper_bound_meV_per_atom": null, "polar_well_depth_upper_bound_meV_per_atom": null, "ideal_switching_field_upper_bound_MV_per_cm": null}, "ground_state": {"method": "r²SCAN", "program": "dft", "energy_above_hull_meV_per_atom": 10, "magnetic_order": "none"}, "notes_on_the_results": {"notes": ["Those differ slightly, which adds to the error of any difference between the runs, and can by itself fail a check.", "This run failed a check, so its figures are only in these notes, as calculated, and aren't given as values. The non-polar structure that was found is so distant that, without a firm path to it, it says little of the polar well.", "No firm polarisation or barrier is given. The reference is a non-polar structure halfway to the reversed crystal, but it has no gap, or one under 0.15 eV, in r²SCAN (whose gaps are usually too narrow). Followed across the little gap that is left, its path gives a polarisation of 37.8 μC/cm² along [0.32 0 1] and a barrier of at most 928 meV per atom, which are too unsure to be given as values. Each atom is taken straight to a nearby place of its kind in the reversed copy, so routes on which a group turns far, and most on which layers slide, aren't tried.", "Relaxed with its symmetry held, the reference has space group P-1, and came out 639 meV per atom above the crystal.", "With its own axes and origin, it has a = 3.71 Å, b = 5.334 Å, c = 10.873 Å, alpha = 81.94°, beta = 89.47° and gamma = 78.47°, with Ti at 1a (0, 0, 0), Ti at 1f (0.5, 0, 0.5), Ti at 2i (0.0196, 0.7172, 0.3506), Ti at 2i (0.3228, 0.3658, 0.8671), O at 1c (0, 0.5, 0), O at 1g (0, 0.5, 0.5), O at 2i (0.2303, 0.5583, 0.7218), O at 2i (0.4861, 0.1329, 0.6533), N at 1b (0, 0, 0.5), N at 1d (0.5, 0, 0) and N at 2i (0.0815, 0.792, 0.1682).", "The reference lies so high that it says little of how firmly the crystal is polar, and no depth is given for the polar well.", "The search found only far references, which take a large shear, or a shift of over 1.2 Å for some atom or 0.56 Å as a root mean square. A real crystal may well not switch by so long a route.", "A path with a barrier of over 300 meV per atom doesn't show that a field could reverse the crystal."]}, "run_times": {"this_property": ["The learned potential PET-OMat, screening of polarisation-switching paths (16 atoms, 6 paths): 45 s on 4 vCPUs (Intel Xeon).", "r²SCAN relaxation, 5 runs (16 atoms): from 9 s (72 k-points, 6 steps) to 25 s (60 k-points, 21 steps) on 16 vCPUs, summing to 83 s.", "r²SCAN single point (16 atoms, 468 k-points): 20 s on 16 vCPUs (Intel Xeon).", "r²SCAN single point with band energies, 2 runs (16 atoms, 252 k-points): 15 s (bands at 22 k-points) and 27 s (bands at 544 k-points) on 16 vCPUs (Intel Xeon).", "r²SCAN single point with Berry-phase polarisation, 3 runs (16 atoms, 324 k-points): 82 s to 2.0 min each on 16 vCPUs (Intel Xeon), summing to 5.0 min.", "r²SCAN single point with Berry-phase polarisation, 8 runs (16 atoms, 324 k-points): 17 to 35 s each on 16 vCPUs (Intel Xeon), summing to 3.5 min.", "Together these used 3.0 vCPU-hours."]}}